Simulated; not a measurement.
{"formula": "Pd6AuAl2", "space_group": "C2/m", "property": "optical response and colour of a metal", "method": {"name": "r²SCAN", "program": "dft", "known_error": "In our tests on 21 metals, its reflectance near 633 nm missed the measured one by 4 percentage points in the median, but by 19 to 28 in copper, TiN and AuAl₂, and in an earlier test by 38 in VN."}, "notes": ["The spectrum is that of independent particles, without local fields or spin–orbit coupling. The free electrons' damping isn't calculated, but taken as 0.1 eV. The transitions between bands are smeared by 0.1 eV, and their lifetimes, which would smooth peaks and dips, are left out.", "A reflectance is a flat surface's at normal incidence, and the colour is that of its mirror reflection in daylight. They and ε are means over polarisations. The film is free-standing and has that mean ε, and the sunlight is AM1.5G. The sphere is far smaller than the wavelength, and a value for a range is a mean over photon energy.", "The lowest plasmon is taken as the first energy at which ε₁ rises through zero with an ε₂ under 2, or under 5 if that zero is sharp."], "structure": {"cell": {"a": 8.589, "b": 3.889, "c": 8.302, "beta": 104.58}, "sites": [["Pd", "4i", 0.0083, 0, 0.3298], ["Pd", "4i", 0.3285, 0, 0.1161], ["Pd", "4i", 0.3368, 0, 0.4475], ["Au", "2a", 0, 0, 0], ["Al", "4i", 0.3202, 0, 0.7635]], "relaxed_in": "r²SCAN", "starting_structure": "a calculated one from the Alexandria database"}, "values": {"unscreened_plasma_energy_of_free_electrons_eV": 5.28, "least_unscreened_plasma_energy_over_polarisations_eV": 4.38, "polarisation_of_plasmon_and_onset": "in the direction in which the crystal conducts best", "lowest_plasmon_eV": null, "interband_onset_eV": null, "reflectance_percent": {"450 nm": 55, "550 nm": 60, "633 nm": 61, "650 nm": 62}, "permittivity_at_633_nm": {"ε1": -7.0, "ε2": 19}, "interband_ε2": {"0.5 eV": 66, "0.75 eV": 37, "1 eV": 31, "1.25 eV": 25, "1.5 eV": 24, "2 eV": 18, "3 eV": 10, "5 eV": 5.3}, "plasmonic_quality_−ε1/ε2_at_633_nm": 0.37, "colour_CIELAB": {"L*": 82, "a*": -1, "b*": 4, "C*": 4}, "sunlight_absorbed_by_an_opaque_piece_percent": 35, "daylight_through_a_10_nm_film_percent": 25, "width_of_hyperbolic_range_eV": 0.0, "absorption_of_a_small_sphere_in_water_um2_per_um3": {"400 to 700 nm": 19, "700 to 1350 nm": 5.0}, "mean_interband_ε2_from_800_to_2500_nm": 33}, "ground_state": {"method": "r²SCAN", "program": "dft", "energy_above_hull_meV_per_atom": 59, "magnetic_order": "none"}, "notes_on_the_results": {"notes": ["The free electrons' plasma energy is 5.28 eV (6.2 at 38° from c, 5.1 at 52° from a and 4.4 along b). The plasmon is given for light polarised in the direction in which the crystal conducts best. That polarisation's ε₁ first rises through zero at 5.84 eV, but with an ε₂ of 4.2 that is too damped to count as a plasmon. With such a loss a zero counts only if its width is under a fifth of its energy, and this one's width is more than that energy. That polarisation has no plasmon up to 24 eV.", "For light polarised in the direction in which the crystal conducts best, the ε₂ of the transitions between bands is already over 1 at 0.3 eV, the lowest energy that is looked at, so no onset is given.", "At 633 nm, depending on the polarisation, the reflectance runs from 58 to 63%, a contrast of 5 points.", "The absorption of a small sphere of it in water has no strong, clear peak between 0.5 and 5 eV, but rises to 75 μm² per μm³ by 5 eV. The sphere's plasmon needs ε₁ near −3.5 and a small ε₂.", "From 5.60 eV to 6.01 eV, ε₁ is negative for one polarisation and positive for another, and that is the widest of several such stretches. But to count as hyperbolic it has to be larger in size than ε₂ in both, and no such range is 0.05 eV wide. Within that stretch it comes nearest at 5.77 eV, where ε is −0.19 + 4.6i at 33° from a and 0.18 + 4.6i along b."]}, "run_times": {"this_property": ["r²SCAN single point with independent-particle optics (9 atoms, 540 k-points, 270-point k-mesh for the optics, 140 bands, k·p interpolation between the k-points): 52 s on 16 vCPUs (AMD EPYC)."]}}